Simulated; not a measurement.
{"formula": "Sr2NiMoO6", "space_group": "Fm-3m", "property": "band gap and magnetic moments under pressure", "method": {"name": "r²SCAN+U (U = 2.4 eV on Ni and 2.7 eV on Mo), from cells of slightly less and more volume with the shape and atoms relaxed, at 0 K", "program": "dft", "known_error": "In our tests of r²SCAN on nine mostly stiff crystals without moments, the gap's dE/d ln V was on average 1.0 eV from the measured one and its dE/dP 7 meV per GPa, though a soft crystal's error per GPa can be many times that, and those tests say nothing of a magnet's slopes."}, "notes": ["The remaining notes are on the crystal's structure and ground state.", "A measured crystal that otherwise matches it is reported with a distortion to a lower symmetry, which the calculated one lacks.", "A real form can lie above another if it is made at high pressure or temperature. DFT can also misrank two forms, as r²SCAN puts rutile above anatase, and hcp Co above bcc.", "In our tests on oxides of divalent Mn or Ni, the gap in r²SCAN with a U was mostly too narrow, by up to 1.8 eV.", "r²SCAN+U can choose the wrong magnetic order, or give one to a crystal that really has none."], "caution": "Some of these results are doubtful; see the notes after them.", "values": {"gap_slope_with_pressure_meV_per_GPa": null, "gap_slope_with_log_volume_eV": null, "least_direct_gap_slope_with_log_volume_eV": 2.82, "log_moment_slope_with_log_volume": -0.02, "hydrostatic_bulk_modulus_GPa": 155}, "structure": {"cell": {"a": 7.878}, "sites": [["Sr", "8c", 0.25, 0.25, 0.25], ["Ni", "4a", 0, 0, 0], ["Mo", "4b", 0.5, 0.5, 0.5], ["O", "24e", 0.2579, 0, 0]], "relaxed_in": "r²SCAN+U (U = 2.4 eV on Ni and 2.7 eV on Mo)", "starting_structure": "a calculated one from the Materials Project"}, "ground_state": {"method": "r²SCAN+U", "program": "dft", "energy_above_hull_meV_per_atom": 6, "band_gap_eV": 2.7, "magnetic_order": "antiferromagnetic"}, "notes_on_the_results": {"notes": ["With 2% less and more volume (steps of 0.02 in ln V), and the shape and atoms relaxed, in the same magnetic order, the pressure changes by +3.24 and −2.95 GPa, which is a bulk modulus of 155 GPa.", "The r²SCAN+U gap changes by −48 meV when squeezed and by +27 meV when stretched. Those make no single slope, as the top of the valence bands moves to another k-point when squeezed. The squeezed side alone gives a dE/d ln V of 2.39 eV and the stretched side 1.36, and neither counts as a result.", "The least direct gap changes by −59 meV when squeezed and by +54 meV when stretched, so its dE/d ln V is 2.82 eV and its dE/dP is −18.3 meV per GPa.", "The integral of the spin density's size, which is 0.20 μB per atom, changes by +0.05% when squeezed and by −0.05% when stretched, so d ln m/d ln V is −0.02.", "A small strain leads to a lower energy, so the structure may be unstable, and these results are for it with its symmetry kept.", "The remaining notes are on the crystal's structure and ground state.", "The crystal lies 6 meV per atom above another structure of this formula, a measured one (COD 4031530) in space group I4/m."]}, "run_times": {"this_property": ["r²SCAN+U relaxation in a fixed cell, 5 runs (20 atoms, 196 k-points, spin-polarised): from 13 s (1 step) to 25 s (4 steps) on 16 vCPUs (AMD EPYC), summing to 96 s.", "r²SCAN+U single point with band energies, 3 runs (20 atoms, 196 k-points, spin-polarised): from 14 s (bands at 28 k-points) to 17 s (bands at 27 k-points) on 16 vCPUs (AMD EPYC), summing to 46 s.", "Together these used 38 vCPU-minutes."]}}